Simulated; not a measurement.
{"formula": "Be2Te7Cl6", "space_group": "Pnnm", "property": "spin–orbit splittings at the band edges", "method": {"name": "r²SCAN with spin–orbit coupling", "program": "dft", "known_error": "In our tests on 11 semiconductors with no atom heavier than tellurium, r²SCAN's split-off energies were typically 5% under the measured ones (in Carrier and Wei, arXiv:cond-mat/0403409), while its gaps are usually too narrow, and its spin splittings have had only one test against measurement (Sakano et al., arXiv:1205.3005)."}, "notes": ["The bands, and so the gap, were made self-consistent with spin–orbit coupling, with no atom moved.", "The crystal has an inversion, which with time reversal keeps every level twofold, so no band's spins are split.", "Coordinates of k are in the reciprocal axes of the conventional cell.", "The remaining notes are on the crystal's structure and ground state.", "The gap in r²SCAN+rVV10 is typically 20 to 30% too narrow, by our tests.", "With spin–orbit coupling a gap in r²SCAN+rVV10 is usually too narrow, so it needn't be nearer the real one than the gap without."], "caution": "The crystal's structure or ground state is in some doubt; see the notes after the results.", "values": {"r²SCAN_gap_without_the_coupling_eV": 1.35, "r²SCAN_gap_with_the_coupling_eV": 1.2, "valence_top_at": "near k = (0.46, 0, 0)", "conduction_bottom_at": "zone-boundary point k = (0, 0.5, 0.5)", "valence_spin_splitting_meV": 0, "valence_spin_splitting_coefficient_α_eV_Å": 0, "conduction_spin_splitting_meV": 0, "conduction_spin_splitting_coefficient_α_eV_Å": 0}, "structure": {"cell": {"a": 5.427, "b": 9.772, "c": 16.58}, "sites": [["Be", "4e", 0, 0, 0.0803], ["Te", "2c", 0, 0.5, 0], ["Te", "4f", 0, 0.5, 0.2408], ["Te", "8h", 0.1689, 0.1105, 0.3699], ["Cl", "4g", 0.2437, 0.9136, 0], ["Cl", "8h", 0.143, 0.1508, 0.1453]], "relaxed_in": "r²SCAN+rVV10", "starting_structure": "a measured one from the Crystallography Open Database"}, "ground_state": {"method": "r²SCAN+rVV10", "program": "dft", "energy_above_hull_meV_per_atom": 0, "magnetic_order": "none"}, "notes_on_the_results": {"notes": ["Without the coupling, neither edge is a threefold level that lies clear of the other bands, so no split-off energy is given.", "The remaining notes are on the crystal's structure and ground state.", "The ground state's band edges weren't searched for again with spin–orbit coupling, so its gap with that may be too wide."]}, "run_times": {"this_property": ["r²SCAN single point (30 atoms, 12 k-points): 20 s on 4 vCPUs (AMD EPYC).", "r²SCAN single point (30 atoms, 48 k-points): 16 s on 16 vCPUs (AMD EPYC).", "r²SCAN single point with band energies, 4 runs (30 atoms, 12 k-points): from 13 s (bands at 15 k-points) to 25 s (bands at 28 k-points) on 16 vCPUs (AMD EPYC), summing to 82 s.", "r²SCAN+SOC single point with band energies (30 atoms, 12 k-points, with a search for the band edges over many further k-points): 33 s on 16 vCPUs (AMD EPYC).", "Together these used 36 vCPU-minutes."]}}